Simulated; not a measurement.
{"formula": "Y4RuIr2", "space_group": "R-3m", "property": "electric field gradients and quadrupole couplings", "method": {"name": "r²SCAN", "program": "dft", "known_error": "These runs use's own PAW data, which differ from the ground state's."}, "notes": ["The gradients are for atoms at rest. Vzz is the tensor's principal value of largest size. A coupling is the size of eQVzz/h, for the isotope's tabulated quadrupole moment Q (Stone, IAEA, INDC(NDS)-0833, 2021). A site's number counts its element's sites in the structure's order.", "Spin–orbit coupling is left out, which can move the gradients at and beside Ir. In our tests it moved some heavy elements' by next to nothing, and Bi's in Bi₂Se₃ by over half."], "caution": "Some of these results are doubtful; see the notes after them.", "values": {"sites": {"Y1": {"Vzz_1e21_V_per_m2": -4.16, "asymmetry": 0.0}, "Y2": {"Vzz_1e21_V_per_m2": 3.71, "asymmetry": 0.0}, "Ru": {"Vzz_1e21_V_per_m2": 0.58, "asymmetry": 0.0, "isotope": "101Ru", "quadrupole_coupling_size_MHz": 6.46, "highest_NQR_line_MHz": 1.94}, "Ir": {"Vzz_1e21_V_per_m2": -2.23, "asymmetry": 0.0, "Vzz_axis": "along c (towards a neighbouring Y)", "isotope": "191Ir", "quadrupole_coupling_size_MHz": 44.0, "highest_NQR_line_MHz": 22.0}}}, "structure": {"cell": {"a": 4.803, "c": 23.44}, "sites": [["Y", "6c", 0, 0, 0.125], ["Y", "6c", 0, 0, 0.3758], ["Ru", "3a", 0, 0, 0], ["Ir", "6c", 0, 0, 0.2504]], "relaxed_in": "r²SCAN", "starting_structure": "a calculated one from the Alexandria database"}, "ground_state": {"method": "r²SCAN", "program": "dft", "energy_above_hull_meV_per_atom": 19, "magnetic_order": "none"}, "notes_on_the_results": {"notes": ["By Löwdin's projections in the DFT code, Ir's d orbitals hold 8.18 electrons, and dxy + dx²−y² − (dxz + dyz)/2 − dz² is 0.00, with z along the axis of Vzz. These counts move charge from anions to cations, so they compare only between sites with like neighbours, and to about 0.03 electron. A positive imbalance makes Vzz more positive, but uneven p orbitals, which aren't counted, often outweigh it.", "The gradient at Ir is less sure than the known error says.", "At Y1, Y2 and Ru, a coarser mesh of k-points may change the gradient by up to a quarter, or by 0.04 × 10²¹ V/m² where it is small."]}, "run_times": {"this_property": ["r²SCAN single point with electric field gradients (7 atoms, 2,916 k-points): 1.8 min on 4 vCPUs (Intel Xeon).", "r²SCAN single point with electric field gradients on a coarser k-mesh as a check (7 atoms, 1,323 k-points): 73 s on 4 vCPUs (Intel Xeon).", "r²SCAN single point (7 atoms, 700 k-points): 14 s on 4 vCPUs (AMD EPYC).", "Together these used 13 vCPU-minutes."]}}